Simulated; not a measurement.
{"formula": "W5N6", "space_group": "P6_3/mcm", "property": "plasma frequency and Fermi velocity", "method": {"name": "r²SCAN", "program": "The DFT code and BoltzTraP2 26.3.1", "known_error": "In our tests on 28 metals, its plasma frequencies missed the measured ones by 13% in the median and were mostly too high, most of all in the magnets Fe and FeSn, at 1.7 and 2.6 times the measured."}, "notes": ["BoltzTraP2 interpolated the bands from 3132 irreducible k-points. The sums over the Fermi surface are at 300 K, without spin–orbit coupling. The plasma frequency is Drude's, unscreened. All electrons are taken to have one mean free path λ, which isn't calculated. Correlations that make electrons heavier are left out."], "structure": {"cell": {"a": 4.876, "c": 11.231}, "sites": [["W", "2a", 0, 0, 0.25], ["W", "4c", "1/3", "2/3", 0.25], ["W", "4d", "1/3", "2/3", 0], ["N", "12k", 0.3331, 0, 0.1311]], "relaxed_in": "r²SCAN", "starting_structure": "a calculated one from the Open Quantum Materials Database"}, "values": {"plasma_frequency_eV": 1.67, "rms_fermi_velocity_1e5_m_per_s": 4.17, "resistivity_times_mean_free_path_1e-16_ohm_m2": 78.0, "lowest_plasma_frequency_eV": 1.63, "highest_plasma_frequency_eV": 1.69, "resistivity_times_mean_free_path_along_best_axis_1e-16_ohm_m2": 75.3, "resistivity_times_mean_free_path_along_worst_axis_1e-16_ohm_m2": 84.0}, "ground_state": {"method": "r²SCAN", "program": "dft", "energy_above_hull_meV_per_atom": 10, "magnetic_order": "none"}, "notes_on_the_results": {"notes": ["The plasma frequency is 1.69 eV in the ab plane and 1.63 along c, with a root mean square of 1.67. On their own k-mesh, these sums have 0.065 states per eV and atom at the Fermi level.", "The resistivity times λ is 75.3 × 10⁻¹⁶ Ω m² in the ab plane and 84.0 along c, with a harmonic mean of 78.0."]}, "run_times": {"this_property": ["r²SCAN single point with band energies, 13 runs (22 atoms, 256 k-points): from 11 s (bands at 42 k-points) to 71 s (bands at 1,197 k-points) on 16 vCPUs (AMD EPYC), summing to 6.6 min.", "BoltzTraP2, band interpolation and Boltzmann transport, 6 runs (22 atoms, 5 bands): from 3 s (42 irreducible k-points) to 1.8 min (3,132 irreducible k-points) on 4 vCPUs, summing to 2.2 min.", "Together these used 1.9 vCPU-hours."]}}